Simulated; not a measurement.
{"formula": "CdAlSbS", "space_group": "R3m", "property": "point defect", "of": {"defect": "Cd vacancy"}, "method": {"name": "HSE06 supercell at one k-point, with the atoms held where r²SCAN+rVV10 left them after a search in PBEsol, and corrected for its size", "program": "VASP 6.6.1, with our DFT code for the band gap and the permittivities, and pydefect 0.10.1 for the correction", "known_error": "This sort of defect wasn't checked systematically, but donors' levels deeper than 0.1 eV were 0.3 eV from measured ones on average, and anion vacancies' 0.5 eV; it binds localised holes less deeply than our study in r²SCAN, by up to 2 eV in the widest gaps."}, "notes": ["Charges from +4 to −2 were calculated, in a supercell of 48 atoms whose images lie 11.2 Å apart. There, at one mean-value k-point, away from Γ, VASP relaxed 22 defect structures with PBEsol, and then, with r²SCAN+rVV10, the best at each charge that the defect held. A relaxation stops, often at its first step in the second functional, once it is predicted to gain under 4 meV more in the first or 8 meV in the second, and that gain is counted. One that runs out of steps may have up to 50 meV left. The size correction (after Kumagai and Oba) uses a static permittivity of 10.4 to 10.7 by axis.", "At a charge of 0 or above, the vacancy's holes can bond the anions around it in many ways. So further starting structures brought those anions together, or moved one towards the empty site. The most promising new structures, if any, were also relaxed in r²SCAN+rVV10, and count where it finds them clearly lower. A still lower one isn't ruled out.", "The remaining notes are on the crystal's structure and ground state.", "Without spin–orbit coupling, a narrow gap in r²SCAN+rVV10 of a compound of Sb, Te, Hg or Tl can be too wide as well as too narrow.", "With spin–orbit coupling a gap in r²SCAN+rVV10 is usually too narrow, so it needn't be nearer the real one than the gap without."], "caution": "Some of these results are doubtful; see the notes after them.", "values": {"host_band_gap_eV": 1.05, "stable_charges": [0, -1, -2], "further_charges_may_be_stable": true, "transition_levels": [{"charges": "0/-1", "above_valence_band_eV": null, "below_conduction_band_eV": null}, {"charges": "-1/-2", "above_valence_band_eV": 0.5, "below_conduction_band_eV": 0.55}]}, "structure": {"cell": {"a": 4.267, "c": 20.548}, "sites": [["Cd", "3a", 0, 0, 0], ["Al", "3a", 0, 0, 0.4883], ["Sb", "3a", 0, 0, 0.8657], ["S", "3a", 0, 0, 0.3769]], "relaxed_in": "r²SCAN+rVV10", "starting_structure": "a calculated one, made by putting other elements into a structure from the Materials Project or the Crystallography Open Database and relaxing it with the learned potential PET-OMat"}, "ground_state": {"method": "r²SCAN+rVV10", "program": "our DFT code", "energy_above_hull_meV_per_atom": 36, "magnetic_order": "none"}, "notes_on_the_results": {"notes": ["VASP then ran HSE06 on two of the defect's structures and on the perfect cell, with the atoms held. Those are the states that were stable in r²SCAN or might become so, and the hybrid hasn't tested any other charge. The valence-band top is the perfect cell's highest level, moved by r²SCAN's step from its k-point to the true top, and the gap of 1.0 eV is HSE06's by our DFT code. These values leave out spin–orbit coupling, which narrows the ground state's gap by 0.20 eV.", "As the Fermi level rises through the gap, the defect's charge goes from 0 to −1, then −2. (0/−1) isn't settled: at a charge of 0, a further hole may well be held like the one before it, but this method can't show by how much. (−1/−2) lies 0.50 eV above the valence-band top and 0.55 eV below the conduction-band bottom. It isn't known whether the defect can turn positive.", "Counting from the valence-band top, the study from r²SCAN+rVV10's energies, in the same gap, has (0/−1) not settled; (−1/−2) at 0.62 eV. That study's energy at a charge of −1 isn't plain r²SCAN's, whose self-interaction tends to spread a carrier. The trapped hole's energy is taken from its orbital, as calculated in the same structure without that carrier.", "At a charge of −2, its 3 nearest S (at first 2.62 Å away) move by under 0.05 Å on average, and its nearest Sb (at first 2.76 Å away) moves about 0.35 Å inwards. At a charge of −1, with one unpaired electron and 78% of the atoms' spin on one Sb, its 3 nearest S (at first 2.62 Å away) move about 0.05 Å inwards, and its nearest Sb (at first 2.76 Å away) moves about 0.05 Å outwards.", "With self-interaction taken out, the study in r²SCAN traps a hole 0.62 eV from the valence-band top, at a charge of −1. Methods can differ by half an eV or more on such a carrier, even on one structure."]}, "run_times": {"this_property": ["Our DFT code, r²SCAN single point, 2 runs (4 atoms): 5 s (108 k-points) and 8 s (392 k-points) on 4 vCPUs.", "Our DFT code, r²SCAN single point with band energies, 4 runs (4 atoms, 242 k-points): from 4 s (bands at 12 k-points) to 12 s (bands at 150 k-points) on 4 vCPUs, summing to 28 s.", "Our DFT code, HSE06 single point with band energies (4 atoms, 196 k-points, bands at 1 k-point): 20 s on 16 vCPUs (AMD EPYC 9R45).", "Our DFT code, r²SCAN single point with band energies (4 atoms, 196 k-points, bands at 4 k-points): 3 s on 4 vCPUs (Intel Xeon 6975P-C).", "Our DFT code, r²SCAN DFPT Γ-point phonons, permittivity and Born charges with their ground state (4 atoms, 392 k-points, further k-points of its own for the field's response): 3.9 min on 4 vCPUs (Intel Xeon Platinum 8259CL).", "pydefect, finite-size charge corrections, 29 runs: 2 to 4 s each on 4 vCPUs (AMD EPYC), summing to 77 s.", "Its runs, timed or not, include those on the perfect crystal, and the semilocal search for the defect's structures."]}}